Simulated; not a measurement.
{"series": "Ions by the loss of Cl from BClₙ(AsH3), in the gas", "what_changes": "the number of Cl ligands, n", "about": "These values are gathered from the members' own records, and the series may have further members that aren't given here. A pair of members is compared in the methods that have both. The methods disagree on it if two put it in opposite orders, each by more than any stated margin, and it's otherwise too close to tell if one is within that margin. Signs are counted likewise. A percentage is null where the mean size is within the margin. Agreement between methods doesn't show that they're right.", "quantities": [{"quantity": "the threshold at 0 K of dissociative attachment, with the electron on what is lost, in eV"}, {"quantity": "the threshold at 0 K of dissociative ionisation, in eV", "methods_and_checks": ["A threshold is the least energy that an electron has to bring for the parts at rest, with no barrier or resonance calculated, and a negative one means that the step gives out energy. Single points in PySCF, in a triple-zeta basis with diffuse functions (quadruple zeta for CCSD(T)), on ωB97X-D3(BJ) structures, with a shared spin–orbit shift and, unless the value is vertical, zero-point energy. A member may never have been made. Each ion has the lowest form that any start reached. Other isomers weren't searched for, and may lie lower. The check that follows covers only the members that are marked as within it. On 16 measured thresholds of dissociative ionisation (of halomethanes, three hydrides and three carbonyls), ωB97M-V is off by a mean of 0.25 eV (2.1%), which passes the limit of 3% that was set beforehand, as do its trends."], "members": [{"member": "e⁻ + BCl(AsH3) → B(AsH3)⁺ + Cl + 2 e⁻", "note": "BCl(AsH3) has its AsH3 only loosely held, 3.1 Å from B at the nearest, with no true bond.", "ωB97M-V": 11.81, "PBE0-D3(BJ)": 11.8, "r²SCAN-D4": 11.92, "B2GP-PLYP-D3(BJ)": 11.72, "CCSD(T)": 11.69}, {"member": "e⁻ + BCl2(AsH3) → BCl(AsH3)⁺ (rearranged) + Cl + 2 e⁻", "note": "BCl(AsH3)⁺ has 1 new B–As contact at a bonding distance (2.05 Å). So this value isn't comparable with an intact ion's.", "ωB97M-V": 11.13, "PBE0-D3(BJ)": 11.22, "r²SCAN-D4": 11.23, "B2GP-PLYP-D3(BJ)": 11.02, "CCSD(T)": 11.07}, {"member": "e⁻ + BCl3(AsH3) → BCl2(AsH3)⁺ + Cl + 2 e⁻", "ωB97M-V": 10.58, "PBE0-D3(BJ)": 10.59, "r²SCAN-D4": 10.58, "B2GP-PLYP-D3(BJ)": 10.49, "CCSD(T)": 10.55}], "agreement": {"margin": 0.05, "all methods": {"on_each_member's_sign": {"agree": 3, "disagree": 0}, "on_each_pair's_order": {"agree": 3, "disagree": 0}}, "PBE0-D3(BJ) against ωB97M-V": {"on_each_member's_sign": {"agree": 3, "disagree": 0}, "on_each_pair's_order": {"agree": 3, "disagree": 0}, "mean_difference": 0.03, "mean_absolute_difference_as_percent_of_the_mean_size": 0.3, "mean_absolute_difference_in_changes_between_members_as_percent_of_their_mean_size": 8.1}, "r²SCAN-D4 against ωB97M-V": {"on_each_member's_sign": {"agree": 3, "disagree": 0}, "on_each_pair's_order": {"agree": 3, "disagree": 0}, "mean_difference": 0.07, "mean_absolute_difference_as_percent_of_the_mean_size": 0.6, "mean_absolute_difference_in_changes_between_members_as_percent_of_their_mean_size": 8.9}, "B2GP-PLYP-D3(BJ) against ωB97M-V": {"on_each_member's_sign": {"agree": 3, "disagree": 0}, "on_each_pair's_order": {"agree": 3, "disagree": 0}, "mean_difference": -0.0967, "mean_absolute_difference_as_percent_of_the_mean_size": 0.9, "mean_absolute_difference_in_changes_between_members_as_percent_of_their_mean_size": 1.6}, "CCSD(T) against ωB97M-V": {"on_each_member's_sign": {"agree": 3, "disagree": 0}, "on_each_pair's_order": {"agree": 3, "disagree": 0}, "mean_difference": -0.07, "mean_absolute_difference_as_percent_of_the_mean_size": 0.6, "mean_absolute_difference_in_changes_between_members_as_percent_of_their_mean_size": 7.3}}}, {"quantity": "the threshold at 0 K of dissociative attachment, with the electron on what remains, in eV"}]}